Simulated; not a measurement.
{"formula": "CeZn", "space_group": "Pm-3m", "property": "relaxed structure and formation energy", "method": {"name": "r²SCAN", "program": "dft", "known_error": "On alloys and other crystals with few anions or none in our tests, it missed measured formation enthalpies by 0.05 eV per atom and volumes by 1.5% on average."}, "notes": ["A learned potential took the relaxation's first steps, and DFT finished it. No distortion of lower symmetry was looked for, except any that an order of spins or orbitals brings, so the crystal may be unstable against one.", "The hull is built from a list of measured and predicted phases of these elements, in the same method. Most of those were relaxed by a learned potential and then loosely by DFT, which in a few left the potential's cell as it was.", "The states at the Fermi level are averaged over about 0.1 eV.", "The formation energy is relative to fcc Ce and hcp Zn.", "A real form can lie above another if it is made at high pressure or temperature. DFT can also misrank two forms, as r²SCAN puts rutile above anatase, and hcp Co above bcc.", "r²SCAN leaves the 4f electron of trivalent Ce at the Fermi level, which can make an insulator a metal. A partly filled 4f shell has several states in r²SCAN, and a calculation can end in one that is up to 0.1 eV per atom above the lowest.", "r²SCAN can give a metal moments that are too large, or that the real one lacks, and can choose the wrong order.", "The moment on Ce is the spin alone, without the orbital moment, which opposes the spin and is usually larger."], "caution": "Some of these results are doubtful; see the notes after them.", "values": {"formation_energy_eV_per_atom": -0.241, "energy_above_hull_meV_per_atom": 25, "cohesive_energy_eV_per_atom": 2.96, "band_gap_eV": 0.0, "states_at_fermi_level_per_eV_per_atom": 1.5, "unenhanced_sommerfeld_coefficient_mJ_per_K2_per_mol_of_atoms": 3.55, "density_g_per_cm3": 6.85, "volume_Å3_per_atom": 24.9, "magnetic_order": "antiferromagnetic", "kind_of_order_is_decided_in_this_method": true, "net_moment_μB_per_formula_unit": 0.0, "dimensions_of_bonding": 3, "is_polar": false, "nearest_neighbours_Å": {"Ce–Zn": 3.19}, "neighbours": {"Ce": "8 Zn at 3.19 Å and 6 Ce at 3.68 Å", "Zn": "8 Ce at 3.19 Å [cube]"}, "shortest_distances_of_other_pairs_Å": {"Zn–Zn": 3.68}, "lowest_mixture_of_other_formulas": [{"formula": "CeZn2", "space_group": "Imma", "share_of_atoms": 0.75, "formation_energy_eV_per_atom": -0.351, "structure_is_from": "the Materials Project"}, {"formula": "Ce", "share_of_atoms": 0.25}], "energy_above_that_mixture_meV_per_atom": 22}, "measured": ["Measured at an unlisted temperature: a = 3.700 Å (Wyckoff, Crystal Structures, volume 1, 1963; COD 9008826). The relaxed volume is 1.7% smaller.", "The measured magnetic order is antiferromagnetic, at low temperature (quoted by Dorsch et al., Inorganic Chemistry, 2026).", "The measured ordered moment of its Ce atoms is 1.91 μB, at 8 K, by neutron diffraction, on a single crystal (Fujii et al., Journal of Magnetism and Magnetic Materials, 1987). In Ce the orbital moment opposes the spin and is often the larger, so the measured moment can't be compared with a calculated spin, and any nearness of the two is chance.", "The measured Néel temperature is 30 K (quoted by Dorsch et al., Inorganic Chemistry, 2026).", "The measured melting point is 1098 K, by thermal analysis (Chiotti and Mason, 1965).", "A real order can be non-collinear, or repeat over a longer distance than any of the few arrangements that are calculated.", "An ordered moment that is measured by neutrons includes the orbital part, and in an antiferromagnet is lowered by zero-point fluctuations of the spins, while a calculated one is the spin within a sphere.", "Measured: Sommerfeld coefficient 9.5 mJ/(K²·mol of atoms) (CsCl type, low-temperature value, magnetically ordered state).", "Measured: band gap 0 eV (CsCl type, a metal, no gap).", "Measured: volume 25.33 Å³/atom (diffraction)."], "structure": {"cell": {"a": 3.679}, "sites": [["Ce", "1a", 0, 0, 0], ["Zn", "1b", 0.5, 0.5, 0.5]], "relaxed_in": "r²SCAN", "before_relaxation": {"source": "a measured one from the Crystallography Open Database", "space_group": "Pm-3m", "cell": {"a": 3.7}, "sites": [["Ce", "1a", 0, 0, 0], ["Zn", "1b", 0.5, 0.5, 0.5]]}}, "notes_on_the_results": {"notes": ["The crystal lies 25 meV per atom above another structure of this formula, one built by analogy in space group Pmma. That structure has a formation energy of −0.266 eV per atom and 22.6 Å³ per atom, and is listed with 4 atoms in its primitive cell. On its own mesh of k-points, that structure's gap is zero in r²SCAN.", "The relaxed crystal is itself among the listed phases, one from the Materials Project, and the Materials Project or the COD lists a sample in its space group.", "In its magnetic order, a distortion strains the crystal by up to 2.8%, which is averaged out in the structure that is given."]}, "run_times": {"relaxation_and_ground_state": ["r²SCAN single point, 8 runs: from 4 s (2 atoms, 1,458 k-points, light settings) to 50 s (4 atoms, 1,024 k-points, spin-polarised, light settings) on 4 vCPUs (AMD EPYC), summing to 2.9 min.", "r²SCAN relaxation, 3 runs (spin-polarised): from 34 s (2 atoms, 2,048 k-points, 4 steps) to 67 s (2 atoms, 4,394 k-points, 3 steps) on 4 vCPUs (AMD EPYC), summing to 2.5 min.", "r²SCAN relaxation, 2 runs (4 atoms, 2,028 k-points, spin-polarised): 40 s (3 steps) and 93 s (5 steps) on 16 vCPUs (AMD EPYC).", "r²SCAN single point with band energies (4 atoms, 2,028 k-points, bands at 205 k-points, spin-polarised): 28 s on 16 vCPUs (AMD EPYC).", "Together these used 65 vCPU-minutes."]}}